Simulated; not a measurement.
{"formula": "Ti3IrN", "space_group": "Cmcm", "property": "relaxed structure and formation energy", "method": {"name": "r²SCAN", "program": "dft", "known_error": "On compounds other than oxides and halides in our tests, it missed measured formation enthalpies by 0.06 eV per atom and volumes by 1.6% on average. Its competing phases and elements may have used any of our builds. Put on one zero, their energies agreed within 0.13 meV per atom in nine of ten, but about one magnetic run in fifty ended in another state."}, "notes": ["A learned potential took the relaxation's first steps, and DFT finished it. No distortion of lower symmetry was looked for, except any that an order of spins or orbitals brings, so the crystal may be unstable against one.", "The values with spin–orbit coupling rest on a further run, with no atom moved. All the others leave it out.", "The hull is built from a list of measured and predicted phases of these elements, in the same method. Most of those were relaxed by a learned potential and then loosely by DFT, which in a few left the potential's cell as it was.", "In our tests the cohesive energies of 22 transition metals missed by 0.4 eV per atom on average, and a compound carries its elements' errors in proportion.", "The states at the Fermi level are averaged over about 0.1 eV.", "A label such as Ti1 counts that element's sites, in the structure's order.", "The formation energy is relative to ω-Ti (lower in r²SCAN than its usual form), fcc Ir and N₂ molecules."], "structure": {"cell": {"a": 2.986, "b": 10.969, "c": 8.204}, "sites": [["Ti", "4c", 0, 0.047, 0.25], ["Ti", "8f", 0, 0.3732, 0.0519], ["Ir", "4c", 0, 0.7432, 0.25], ["N", "4a", 0, 0, 0]], "relaxed_in": "r²SCAN", "before_relaxation": {"source": "a calculated one from the Alexandria database", "space_group": "Cmcm", "cell": {"a": 2.994, "b": 11.012, "c": 8.254}, "sites": [["Ti", "4c", 0, 0.0462, 0.25], ["Ti", "8f", 0, 0.3733, 0.0506], ["Ir", "4c", 0, 0.7438, 0.25], ["N", "4a", 0, 0, 0]]}}, "values": {"formation_energy_eV_per_atom": -1.298, "energy_above_hull_meV_per_atom": 12, "cohesive_energy_eV_per_atom": 6.49, "band_gap_eV": 0.0, "states_at_fermi_level_per_eV_per_atom": 0.36, "unenhanced_sommerfeld_coefficient_mJ_per_K2_per_mol_of_atoms": 0.84, "density_g_per_cm3": 8.65, "volume_Å3_per_atom": 13.43, "magnetic_order": "none", "formation_energy_with_spin_orbit_eV_per_atom": -1.299, "band_gap_with_spin_orbit_eV": 0.0, "states_at_fermi_level_with_spin_orbit_per_eV_per_atom": 0.35, "dimensions_of_bonding": 3, "is_polar": false, "nearest_neighbours_Å": {"Ti–N": 2.08, "Ti–Ir": 2.62}, "neighbours": {"Ti1": "2 N at 2.11 Å (152° apart), 2 Ir at 2.62 Å and 10 Ti (4 at 2.92, 2 at 2.99 and 4 at 3.02 Å)", "Ti2": "2 N at 2.08 Å (92° apart), 3 Ir (2 at 2.63 and 1 at 2.79 Å) and 10 Ti at 2.91 to 3.25 Å", "Ir": "8 Ti (2 at 2.62, 4 at 2.63 and 2 at 2.79 Å) and 2 Ir at 2.99 Å", "N": "6 Ti (4 at 2.08 and 2 at 2.11 Å) [NTi₆ octahedron]"}, "lowest_mixture_of_other_formulas": [{"formula": "Ti2Ir", "space_group": "I4/mmm", "share_of_atoms": 0.4, "formation_energy_eV_per_atom": -0.781, "structure_is_by_analogy": true}, {"formula": "Ti6N5", "space_group": "C2/m", "share_of_atoms": 0.367, "formation_energy_eV_per_atom": -1.854, "structure_is_from": "Alexandria"}, {"formula": "Ti4Ir2N", "space_group": "Fd-3m", "share_of_atoms": 0.233, "formation_energy_eV_per_atom": -1.186, "structure_is_by_analogy": true}], "energy_above_that_mixture_meV_per_atom": -29}, "notes_on_the_results": {"notes": ["The crystal lies 12 meV per atom above another structure of this formula, one from Alexandria in space group Imma. That structure has a formation energy of −1.310 eV per atom and 13.6 Å³ per atom, and is listed with 10 atoms in its primitive cell. On its own mesh of k-points, that structure's gap is zero in r²SCAN.", "No lower state came from starting with parallel spins."]}, "run_times": {"relaxation_and_ground_state": ["The learned potential PET-MAD, first guess at the structure, which DFT may not use (10 atoms): 14 s on 4 vCPUs (Intel Xeon).", "r²SCAN single point, 5 runs (10 atoms): from 12 s (288 k-points, light settings) to 25 s (648 k-points) on 4 vCPUs (AMD EPYC), summing to 92 s.", "r²SCAN relaxation, 2 runs (10 atoms): 13 s (324 k-points, 7 steps) and 15 s (648 k-points, 5 steps) on 16 vCPUs (AMD EPYC).", "r²SCAN single point with band energies (10 atoms, 432 k-points, bands at 273 k-points): 13 s on 16 vCPUs (AMD EPYC).", "r²SCAN single point with density of states (10 atoms, 144 k-points, 1,152-point k-mesh for the density of states): 11 s on 16 vCPUs (AMD EPYC).", "r²SCAN+SOC single point with density of states (10 atoms, 144 k-points, 1,152-point k-mesh for the density of states): 22 s on 16 vCPUs (AMD EPYC).", "Together these used 27 vCPU-minutes."]}}